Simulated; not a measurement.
{"formula": "La4SnBiTe2", "space_group": "P2/m", "property": "electric field gradients and quadrupole couplings", "method": {"name": "r²SCAN+rVV10", "program": "dft", "known_error": "In our tests on 74 crystals, 83 quadrupole couplings of various elements lay typically 10% from the measured ones, and within 25% four times in five, though small ones can be far off."}, "notes": ["The gradients are for atoms at rest. Vzz is the tensor's principal value of largest size. A coupling is the size of eQVzz/h, for the isotope's tabulated quadrupole moment Q (Stone, IAEA, INDC(NDS)-0833, 2021, and for Bi arXiv:2503.19488). A site's number counts its element's sites in the structure's order. The gradients are calculated with harder PAW data than usual, which can change the gradients at elements other than Bi by about a tenth.", "Spin–orbit coupling is left out, which can move the gradients at and beside Sn, Bi and Te. In our tests it moved some heavy elements' by next to nothing, and Bi's in Bi₂Se₃ by over half."], "caution": "Some of these results are doubtful; see the notes after them.", "values": {"sites": {"La1": {"Vzz_1e21_V_per_m2": -1.82, "asymmetry": 0.17, "isotope": "139La", "quadrupole_coupling_size_MHz": 9.06, "highest_NQR_line_MHz": 1.94}, "La2": {"Vzz_1e21_V_per_m2": 1.78, "asymmetry": 0.3, "isotope": "139La", "quadrupole_coupling_size_MHz": 8.87, "highest_NQR_line_MHz": 1.88}, "Sn": {"Vzz_1e21_V_per_m2": 1.73, "asymmetry": 0.18}, "Bi": {"Vzz_1e21_V_per_m2": 5.01, "asymmetry": 0.52, "Vzz_axis": "at 54° to its shortest bond (to La)", "isotope": "209Bi", "quadrupole_coupling_size_MHz": 51.1, "highest_NQR_line_MHz": 8.33}, "Te1": {"Vzz_1e21_V_per_m2": -3.03, "asymmetry": 0.11}, "Te2": {"Vzz_1e21_V_per_m2": -3.02, "asymmetry": 0.33}}}, "structure": {"cell": {"a": 7.99, "b": 4.636, "c": 8.035, "beta": 109.55}, "sites": [["La", "2m", 0.2431, 0, 0.7526], ["La", "2n", 0.2411, 0.5, 0.2427], ["Sn", "1a", 0, 0, 0], ["Bi", "1f", 0, 0.5, 0.5], ["Te", "1e", 0.5, 0.5, 0], ["Te", "1g", 0.5, 0, 0.5]], "relaxed_in": "r²SCAN+rVV10", "starting_structure": "a calculated one from the Alexandria database"}, "ground_state": {"method": "r²SCAN+rVV10", "program": "dft", "energy_above_hull_meV_per_atom": 7, "magnetic_order": "none"}, "notes_on_the_results": {"notes": ["By Löwdin's projections, Bi's p orbital along the axis of Vzz holds 1.29 electrons, and the two across it 1.28 each on average. These counts move charge from anions to cations, so they compare only between sites with like neighbours, and to about 0.03 electron. In our tests an imbalance of under 0.2 electron followed the gradient poorly.", "At La1, La2, Sn, Te1 and Te2, a coarser mesh of k-points may change the gradient by up to a quarter, or by 0.04 × 10²¹ V/m² where it is small."]}, "run_times": {"this_property": ["r²SCAN+rVV10 single point with electric field gradients, 2 runs (8 atoms, 800 eV cutoff): 66 s (686 k-points) and 2.2 min (1,458 k-points) on 16 vCPUs (AMD EPYC).", "r²SCAN+rVV10 single point (8 atoms, 336 k-points): 26 s on 16 vCPUs (AMD EPYC).", "Together these used 59 vCPU-minutes."]}}